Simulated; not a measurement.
{"material": "amorphous Al₄₃Ge₄₂Si₁₀Ga₅ oxide", "nominal_atomic_percent": {"Al": 15.58, "Ga": 1.81, "Ge": 15.22, "O": 63.77, "Si": 3.62}, "how_its_cells_were_made": "The learned potential PET-MAD-S 1.6 cooled 6 melts of about 101 atoms (starting temperature 3300 to 3800 K) at 72 to 84 K/ps, with its pressure corrected to DFT's, to 45% of their starting temperature, and then to 300 K in a few ps. VASP, in r²SCAN+rVV10 without spin, then relaxed each glass's atoms and volume at 0 K. Springs kept the hot anions from pairing. So fast a quench leaves more disorder than a real glass has, and the composition may really crystallise or unmix.", "cell": "Number 5 of 6. One cell's values scatter about the glass's.", "atoms_in_the_cell": {"Al": 16, "Ga": 2, "Ge": 15, "O": 63, "Si": 3}, "structure": {"method": "A learned potential's quench, last relaxed in r²SCAN+rVV10 by our DFT code.", "cubic_cell_side_angstrom": 10.883, "positions_angstrom": {"Al": [[4.39, 3.34, 4.68], [4.2, 4.53, 2.31], [5.62, 9.07, 3.63], [6.53, 5.19, 0.5], [2.12, 2.48, 1.95], [9.73, 1.48, 9.84], [6.43, 7.66, 9.72], [9.47, 3.47, 7.49], [6.94, 3.03, 9.27], [4.06, 6.43, 4.47], [6.25, 1.28, 5.32], [1.11, 6.24, 8.66], [9.91, 7.33, 10.67], [0.7, 0.13, 3.34], [3.7, 6.82, 7.74], [1.5, 0.66, 10.36]], "Ga": [[10.44, 8.19, 3.69], [9.26, 2.45, 1.98]], "Ge": [[4.28, 3.76, 7.8], [2.17, 8.55, 10.37], [6.29, 7.17, 6.6], [8.52, 0.38, 7.45], [7.92, 9.55, 5.06], [7.28, 4.48, 5.3], [0.39, 1.24, 5.88], [1.51, 2.67, 8.05], [7.39, 9.52, 0.8], [3.97, 0.65, 3.3], [10.32, 3.94, 4.69], [9.92, 10.29, 1.36], [6.19, 2.22, 1.3], [0.15, 4.35, 0.22], [4.38, 7.31, 1.42]], "O": [[9.78, 1.52, 6.78], [4.85, 4.95, 3.92], [4.09, 5.32, 8.46], [10.72, 0.2, 0.03], [6.31, 3.06, 4.94], [9.09, 8.71, 0.73], [9.9, 6.72, 2.82], [1.04, 4.74, 9.63], [5.69, 6.79, 0.26], [1.8, 1.39, 6.84], [10.85, 5.45, 5.25], [8.84, 3.62, 5.72], [8.27, 0.11, 1.22], [1.07, 3.83, 1.61], [7.51, 2.47, 2.41], [6.4, 8.96, 2.08], [8.89, 9.16, 3.72], [4.74, 7.5, 3.19], [6.7, 10.69, 4.39], [0.4, 10.68, 4.98], [8.14, 7.09, 9.69], [8.0, 7.4, 7.13], [8.96, 0.06, 9.07], [8.92, 5.07, 7.87], [9.97, 5.68, 0.4], [3.48, 8.59, 0.69], [0.32, 3.68, 7.27], [6.53, 8.34, 5.17], [8.83, 9.83, 6.48], [2.19, 10.12, 9.69], [10.3, 1.01, 2.49], [5.04, 1.07, 1.97], [4.43, 7.1, 6.07], [7.67, 5.55, 1.71], [3.47, 5.84, 1.5], [0.57, 1.75, 9.24], [7.92, 5.69, 4.25], [6.35, 5.39, 6.42], [0.29, 9.52, 2.45], [6.93, 4.62, 9.87], [2.53, 7.38, 9.06], [0.59, 7.92, 5.13], [4.09, 9.89, 3.71], [6.63, 1.87, 10.57], [3.07, 2.84, 8.73], [9.57, 4.09, 3.06], [7.02, 0.93, 6.82], [1.81, 6.35, 6.99], [2.39, 6.12, 4.41], [9.84, 2.86, 0.25], [2.4, 1.61, 0.53], [3.66, 3.78, 6.16], [2.22, 0.96, 3.05], [4.53, 1.49, 4.77], [3.39, 3.16, 3.02], [6.56, 9.31, 10.22], [0.68, 7.92, 0.06], [10.37, 7.04, 8.75], [5.47, 3.91, 1.27], [5.8, 2.96, 7.95], [8.63, 2.58, 8.77], [0.39, 2.52, 4.6], [5.49, 7.58, 8.2]], "Si": [[8.76, 5.62, 2.83], [1.23, 6.47, 5.44], [8.83, 6.58, 8.27]]}}, "density": {"method": "The volume that VASP's r²SCAN+rVV10 gave after the learned potential's quench.", "known_error": "It was 4% from the measured density (root mean square) in 45 oxide glasses and dense films.", "g_per_cm3": 3.55}, "thermal_conductivity": {"method": "Calculated by the harmonic theory of Allen and Feldman, in r²SCAN+rVV10 without spin, by our plane-wave PAW DFT code. That relaxed the cell's atoms again at its volume, to 0.003 eV/Å, and found its force constants by perturbation theory, at 500 eV and Γ. They were interpolated to 4×4×4 wavevectors, with the long-ranged forces of the Born charges. A mode's diffusivity sums its couplings to the others by the heat flux, and we gave that sum's delta function a Gaussian's standard deviation of 1.3 meV, which is four spacings of the lower half of the modes. The modes have Bose–Einstein statistics, and the structure is frozen at every temperature. Anharmonicity, the long free paths of sound waves, any electrons' heat and a film's interfaces are left out.", "known_error": "It usually reads low, and it failed its check on films. For about 55 bulk oxide glasses at room temperature, it gave a median 0.8 of the measured value, and 0.65 to 1.1 for eight in ten. About a quarter of those were measured as diffusivities, which we multiplied by our own heat capacities. For 19 oxide and nitride films the median was 0.8 too, but that range was 0.5 to 1.6, and it predicted the changes between one laboratory's films no better than assuming none. In–Zn and In–Ga–Zn oxides read 0.45 to 0.75, and no oxide of Hf or Zr could be checked. Other temperatures are nearly unchecked, and the cold values can be much lower still, as Si₃N₄'s was at 100 K.", "at_300_k_w_per_m_k": 0.781, "along_x_y_and_z_at_300_k_w_per_m_k": [0.777, 0.735, 0.832], "by_temperature_w_per_m_k": {"100 K": 0.404, "150 K": 0.554, "200 K": 0.656, "250 K": 0.728, "300 K": 0.781, "400 K": 0.85, "500 K": 0.891, "600 K": 0.916}}, "dielectric_response": {"method": "Perturbation theory in r²SCAN+rVV10 by our DFT code, on a shifted 2×2×2 mesh, with the ions' part from the harmonic modes at Γ. One soft mode can dominate that part in a cell.", "known_error": "These weren't themselves checked against measurements. In 356 oxide cells both constants were a median 2% above those of a method in VASP, whose static constant erred by about 25% against measured oxides. That one was 1.6 to 1.8 times too high for five of nine films with much La or Zr, and only 0.4 to 0.6 of the four highest measured constants, those of Nb₂O₅, SrTa₂O₆, LaLuO₃ and a bismuth borate.", "electronic_dielectric_constant": 2.77, "static_dielectric_constant": 7.64, "mean_born_charges_e": {"Al": 2.77, "Ga": 2.88, "Ge": 3.28, "O": -1.73, "Si": 3.28}}, "run_times": ["r²SCAN+rVV10 relaxation, perturbation theory with a field and Allen–Feldman sums in our DFT code (99 atoms): 437 s on 16 vCPUs (AMD EPYC)."]}